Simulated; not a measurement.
{"formula": "TlSnBrF2", "space_group": "P2_1/m", "property": "effective masses", "method": {"name": "r²SCAN+rVV10 without spin–orbit coupling or phonons, as the bare bands' conductivity masses, averaged over each edge's carriers at 300 K", "program": "The DFT code and BoltzTraP2 26.3.1", "known_error": "Without spin–orbit coupling, masses in compounds of Tl, Pb, Bi, Po or At can be far off, and in our tests on two lead chalcogenides were about four times the measured ones or more."}, "notes": ["A carrier's mass is the harmonic mean over directions.", "The distance to the next band is the least at one k-point, among the states within 0.1 eV of the edge.", "Spin–orbit coupling on its heavy atoms can change the masses markedly.", "Coordinates of k are in the reciprocal axes of the conventional cell.", "The remaining notes are on the crystal's structure and ground state.", "Without spin–orbit coupling, the gap in r²SCAN+rVV10 of a halide of Tl or Pb is typically about 10% too narrow.", "With spin–orbit coupling a gap in r²SCAN+rVV10 is usually too narrow, so it needn't be nearer the real one than the gap without."], "caution": "Some of these results are doubtful; see the notes after them.", "structure": {"cell": {"a": 6.233, "b": 4.334, "c": 9.058, "beta": 101.3}, "sites": [["Tl", "2e", 0.1816, 0.25, 0.4254], ["Sn", "2e", 0.2059, 0.25, 0.9248], ["Br", "2e", 0.6053, 0.25, 0.2996], ["F", "2e", 0.9386, 0.25, 0.0562], ["F", "2e", 0.9537, 0.25, 0.7447]], "relaxed_in": "r²SCAN+rVV10", "starting_structure": "a calculated one from the Alexandria database"}, "values": {"electron_mass_mₑ": 0.57, "electron_masses_by_direction_mₑ": {"at 6° from [101]": 0.43, "along b": 0.54, "at 16° from [10−1]": 0.97}, "electron_density_of_states_mass_mₑ": 0.95, "effective_density_of_conduction_states_at_300_K_per_cm3": 2.3e+19, "conduction_bottom_at": "near k = (0.5, 0.46, 0)", "distance_to_the_next_conduction_band_eV": 0.0, "hole_mass_mₑ": 1.3, "hole_masses_by_direction_mₑ": {"at 16° from a": 0.92, "at 16° from the normal to the ab plane": 1.7, "along b": 1.8}, "hole_density_of_states_mass_mₑ": 2.3, "effective_density_of_valence_states_at_300_K_per_cm3": 8.9e+19, "valence_top_at": "near k = (0.44, 0, −0.31)", "distance_to_the_next_valence_band_eV": 0.21}, "ground_state": {"method": "r²SCAN+rVV10", "program": "dft", "energy_above_hull_meV_per_atom": 33, "magnetic_order": "none"}, "notes_on_the_results": {"notes": ["HSE06 puts the valence top at zone-boundary point k = (0.5, 0, 0), so the holes' masses may differ from these.", "The remaining notes are on the crystal's structure and ground state.", "The crystal's relaxation moved far from the starting structure."]}, "run_times": {"this_property": ["r²SCAN+rVV10 single point with band energies, 5 runs (10 atoms, 36 k-points): from 4 s (bands at 72 k-points) to 13 s (bands at 320 k-points) on 16 vCPUs, summing to 40 s.", "r²SCAN+rVV10 single point with band energies, 2 runs (10 atoms, 36 k-points): 10 s (bands at 2 k-points) and 15 s (bands at 49 k-points) on 4 vCPUs (Intel Xeon).", "BoltzTraP2, band interpolation and Boltzmann transport (10 atoms, 4 bands, 610 irreducible k-points): 28 s on 4 vCPUs (Intel Xeon).", "Together these used 14 vCPU-minutes."]}}